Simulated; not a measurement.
{"formula": "PbCrSeO6", "space_group": "C2", "property": "magnetic ground state among collinear orders", "method": {"name": "r²SCAN", "program": "dft", "known_error": "On insulators without a U in our tests, it told rightly whether a magnet has a net moment or is an antiferromagnet in 124 of 135, missed measured ordered moments by 0.4 μB on average, and gave an order to 9 of 22 that really have none. Its competing phases and elements may have used any of our builds. Put on one zero, their energies agreed within 0.13 meV per atom in nine of ten, but about one magnetic run in fifty ended in another state."}, "notes": ["The moments are spins alone, and a site's is that within a sphere whose radius is about 0.4 of its atom's shortest bond.", "A label such as O3 counts that element's sites, in the structure's order.", "The values with spin–orbit coupling rest on a further run, with no atom moved and the spins started along c. All the others leave it out."], "caution": "Some of these results are doubtful; see the notes after them.", "values": {"magnetic_order": "antiferromagnetic", "kind_of_order_is_decided_in_this_method": true, "net_moment_μB_per_formula_unit": 0.0, "site_moments_μB": {"Cr": [1.61, -1.61], "O3": [0.06, -0.06]}, "with_spin_orbit": {"sizes_of_spin_moments_μB": {"Cr": 1.61}}, "without_it_on_the_same_k_points": {"sizes_of_spin_moments_μB": {"Cr": 1.61}}, "list_of_orders": [{"order": "the ground state's order (spins opposed in half of the Cr–Cr pairs at 4.93 Å and none at 5.41 Å)", "energy_meV_per_magnetic_atom": -8.6}, {"order": "spins opposed in half of the Cr–Cr pairs at 4.93 Å and half at 5.41 Å", "energy_meV_per_magnetic_atom": -8.5}, {"order": "spins opposed in half of the Cr–Cr pairs at 4.93 Å and all at 5.41 Å", "energy_meV_per_magnetic_atom": -7.6}, {"order": "spins opposed in all of the Cr–Cr pairs at 4.93 Å and all at 5.41 Å", "energy_meV_per_magnetic_atom": -5.1}, {"order": "parallel spins", "energy_meV_per_magnetic_atom": 0}]}, "structure": {"cell": {"a": 5.035, "b": 8.472, "c": 5.406, "beta": 91.53}, "sites": [["Pb", "2a", 0, 0, 0], ["Cr", "2b", 0, 0.6693, 0.5], ["Se", "2b", 0, 0.3261, 0.5], ["O", "4c", 0.1163, 0.4855, 0.6903], ["O", "4c", 0.1814, 0.1879, 0.6915], ["O", "4c", 0.2065, 0.7992, 0.6948]], "relaxed_in": "r²SCAN", "starting_structure": "a calculated one from the Alexandria database"}, "ground_state": {"method": "r²SCAN", "program": "dft", "energy_above_hull_meV_per_atom": 111}, "notes_on_the_results": {"notes": ["By their coarse meshes of k-points, the list's energies can be several meV off.", "Spins are opposed in half of the Cr–Cr pairs at 4.93 Å and in all at 5.04 Å. The spins form alternating (110) layers, 4.3 Å apart.", "This is the lowest state found from eight collinear starts. The list's distances and energies, per Cr, are from rougher runs with fewer k-points, on the structure relaxed from parallel spins. With the full k-points, and relaxed only where that promised a gain, this state lies 8.5 meV per Cr below parallel spins. Relaxing this order promised next to no gain, so its structure is the one to which the parallel start relaxed. The list leaves out further states, from −5.0 up.", "Without a U, the gap in r²SCAN of a compound with moments on an open d shell can be several times too narrow."]}}